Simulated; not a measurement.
{"fragment": "Ru(cymene)(chd)", "formula": "RuC16H22", "covered_by": "H*, 20 in the cell, or 11.8 a nm²", "abbreviations": {"cymene": "p-cymene, C10H14", "chd": "1,3-cyclohexadiene, C6H8"}, "face": "Ru(10-15)", "about": "Part of a network of reactions for the thermal atomic layer deposition of Ru on itself. The slab was cut from the crystal at rev-vdW-DF2's lattice (a = 2.711, c = 4.276 Å), and is 7.2 Å thick, with its lowest 50% of atoms held. It has narrow (0001) terraces, between steps of both close-packed sorts. In rev-vdW-DF2's tests of this slab with Cl, CO and an adatom, a finer k-mesh than the energies' moved an energy of adsorption by up to 0.01 eV (0.6%), a wider cell (where the site was the same) by 0.01 eV (0.6%), and more held layers by 0.13 eV (7.0%), where the percentages are of those energies' mean size.", "method": "Plane-wave PAW DFT in our DFT code. rev-vdW-DF2 made the structures and vibrations, from starts that learned potentials proposed, and r²SCAN+rVV10, optB88-vdW and RPBE are single points on those structures. optB88-vdW is close kin to rev-vdW-DF2, so their agreement shows little. RPBE has no dispersion, so it binds large fragments too weakly, to the slab and to each other. A star marks what is adsorbed. Energies are electronic, with no zero-point energy unless they say so. PET-MAD ran with D3 dispersion. The slab is Ru100, with its lowest 50 atoms held, in a cell of 1.69 nm² by 27.5 Å, with a dipole correction. Its k-mesh is 2×2 shifted for structures and 2×2 shifted for energies, which are extrapolated from a Gaussian smearing of 0.2 eV. Each energy had a search for lower electronic states. rev-vdW-DF2's also tested for a magnet, and the other methods have spin only where it found one. In a bond or a structure the slab's atoms are marked (s) and the layer's (l), and z is from the slab's highest atom under the layer alone. Atoms count as bonded within 1.22 times the sum of their covalent radii plus 0.1 Å, and hollows of different stacking aren't told apart. Wavenumbers are with the slab held still, so by the reduced mass the stretch of a bond to one of its atoms is too low, by up to about half where that atom is much the lighter. The layer is held still too, so the stretch of a heavy atom's bond to one of its light atoms can be several times too low. The layer's copies are spectators, and whatever the equation names is added to them. Every structure has that same count, which stay whole on the slab but are arranged anew, and its energy is taken against the layer alone, as its own search arranged it, which needn't be the lowest way. What is added can squeeze the spectators into the rest of a small cell, which can cost more than on a wide face at this coverage. Only a metal atom that is added, bare or in a complex, may bond to spectators, and not if one of its ligands is their like. Any other bond to one counts as another species, and so as another step. Whether such a layer would form, or last at a process's temperature, isn't tested here.", "the_layer_alone_in_rev-vdW-DF2": {"copies_by_their_bonds": {"H to 3 Ru": 10, "H to 2 Ru": 10}}, "known_errors": ["Against 9 binding energies of H, O and small molecules on Ru, Rh and Ir, derived from measurements, the mean absolute error was 0.33 eV (29% of the mean size) in rev-vdW-DF2, 0.49 (43%) in r²SCAN+rVV10, 0.33 (29%) in optB88-vdW and 0.29 (25%) in RPBE. In rev-vdW-DF2, all of them were too strong. RPBE's error is mostly that of NH₃ and two alkanes, which it binds too weakly or not at all. In rev-vdW-DF2, 7 differences between them of over 0.2 eV (0.61 on average) were 25% off, and 100% had the right sign. So rev-vdW-DF2 missed our pass mark (0.2 eV and 25%, with differences under 50% off and 85% right in sign). Trends between faces are barely tested. No measured case had a halogen, a precursor or a large ligand, or was on Mo or a compound.", "In all 26 whole reactions that were checked against tabulated enthalpies (of metal halides, carbonyls and RuO₄), all four methods put the way from the gaseous precursor to the film too far uphill, by a mean 1.6 to 1.9 eV a molecule (47% to 57% of the mean size). Their spread doesn't show this error, and how it's shared among the steps is unknown.", "That check is of clean faces. Among spectators only two values were checked, water's binding among O on Ru and CO's barrier to burning among O on Rh (with 0.44 of a layer, against the measured 0.5), and the mean absolute error was 0.18 eV (20% of the mean size) in rev-vdW-DF2, 0.33 (37%) in r²SCAN+rVV10, 0.18 (21%) in optB88-vdW and 0.27 (30%) in RPBE. These are too few for a pass.", "A lower arrangement may exist. A fragment that is no step's reactant has seldom had such a start.", "Of 161 random states and tops on covered faces, a search twice as long from another seed found one lower by over 0.1 eV for 29 (18%), by 1.12 eV at most, and only a higher one for 25. It found one for 1 of the 2 that had none.", "In 14 random cases with no spin in the narrower cells, VASP's r²SCAN+rVV10 gave the saddles' heights over their two ends within 0.008 eV of this program's on average (1.0% of their mean size), and 0.04 eV at worst."], "search": "The learned potential PET-MAD relaxed 56 starts, and then 48 changes to the lowest. The starts brought the free molecule down onto the layer or into a hole in it, or took its poses from the clean face, so a lower form may lie behind a barrier. One more had DFT's state on the clean face, held while the spectators settled. Some were set aside, as it broke up (19 starts). Another learned potential relaxed the lowest again. DFT relaxed 7 of the proposed structures. The given state is from one that was taken from the path of a step.", "reaction": "Ru(cymene)(chd)(g) → Ru(cymene)(chd)*", "its_energy_eV": {"covered": {"rev-vdW-DF2": -3.7, "r²SCAN+rVV10": -4.38, "optB88-vdW": -3.37, "RPBE": 0.29, "range": "4.67 eV, 159% of their mean size (1.01 eV without RPBE)", "signs": "differ, but only by RPBE's"}, "clean": {"rev-vdW-DF2": -5.67, "r²SCAN+rVV10": -6.4, "optB88-vdW": -5.51, "RPBE": -2.05}}, "rise_from_the_clean_face_eV": {"rev-vdW-DF2": 1.97, "r²SCAN+rVV10": 2.02, "optB88-vdW": 2.13, "RPBE": 2.34, "range": "0.37 eV, 17% of their mean size (0.16 eV without RPBE)", "signs": "agree"}, "entrance": "PET-MAD pressed the molecule through the layer onto the slab and lifted it off in several ways, and DFT relaxed only the highest point of the lowest one or two, with the height of its centre held and springs that keep its bonds from stretching far, which can raise it. A point whose layer then moved by over 0.8 Å is passed over, so the easiest way in may be lower. It lay 2.0 Å from the slab, and at -1.24 eV against the free molecule in rev-vdW-DF2. So no clear barrier over the gas was seen, but the potential may hide one further in. In rev-vdW-DF2 it takes 0.9 eV/Å to hold it there, so it's on a steep slope, and the top lies elsewhere. The layer moved by up to 0.6 Å in that relaxation, so a point further in may lie higher.", "in_rev-vdW-DF2": {"bonded": "Ru to 5 Ru; C to 1 Ru (×8); C to 2 Ru", "bonded_on_the_clean_face": "Ru to 5 Ru; C to 1 Ru (×8); C to 2 Ru", "bonds_to_the_slab_Å": {"Ru1–Ru(s)": [2.51, 2.55, 2.59, 2.6, 2.64], "C6–Ru(s)": [2.24], "C7–Ru(s)": [2.33], "C9–Ru(s)": [2.21], "C11–Ru(s)": [2.32], "C24–Ru(s)": [2.29], "C26–Ru(s)": [2.17], "C28–Ru(s)": [2.36, 2.36], "C30–Ru(s)": [2.13], "C38–Ru(s)": [2.21]}, "own_bonds_Å": {"C2–C6": 1.51, "C6–C7": 1.46, "C7–C9": 1.46, "C9–C11": 1.43, "C11–C12": 1.52, "C12–C14": 1.53, "C12–C18": 1.54, "Ru1–C22": 2.17, "C11–C22": 1.46, "C6–C24": 1.43, "C22–C24": 1.46, "C26–C28": 1.45, "C28–C30": 1.46, "C30–C32": 1.51, "C32–C35": 1.53, "Ru1–C38": 2.37, "C26–C38": 1.49, "C35–C38": 1.55, "Ru1–H39": 1.98}, "bader_charge_e": -0.57, "bader_charges_e": {"Ru1": 0.24, "C2": 0.03, "C6": -0.08, "C7": -0.12, "C9": -0.12, "C11": -0.09, "C12": 0.07, "C14": 0.01, "C18": 0.03, "C22": -0.13, "C24": -0.12, "C26": -0.11, "C28": -0.17, "C30": -0.12, "C32": 0.06, "C35": 0.02, "C38": -0.21}, "work_function_eV": {"the_layer_alone": 5.53, "with_it": 4.09}, "wavenumbers_cm-1": "62 66 72 97 112 114 121 139 156 165 188 195 204 210 213 221 241 271 284 290 297 318 335 350 361 424 425 430 478 502 507 519 534 555 557 636 667 723 725 772 782 789 814 825 836 854 869 872 884 904 906 934 938 944 959 978 994 1011 1033 1037 1054 1082 1085 1092 1116 1136 1139 1169 1174 1191 1223 1233 1258 1274 1276 1291 1299 1313 1327 1334 1344 1355 1363 1364 1379 1395 1408 1417 1423 1427 1429 1435 1436 1447 1453 2550 2773 2834 2875 2901 2914 2920 2932 2964 2966 2982 2990 2997 3001 3002 3005 3010 3011 3014 3025 3037 3046", "to_the_nearest_spectators_Å": ["H17–H(l) 2.25", "H8–H(l) 2.27", "H13–H(l) 2.32"], "structure_Å": "Ru1 0.00 0.00 0.53; C2 4.69 -0.22 2.41; H3 5.60 0.05 1.86; H4 4.63 -1.31 2.47; H5 4.81 0.17 3.44; C6 3.45 0.40 1.82; C7 3.52 1.82 1.46; H8 4.48 2.31 1.67; C9 2.33 2.63 1.69; H10 2.48 3.70 1.84; C11 1.09 2.07 2.14; C12 0.10 3.01 2.82; H13 0.11 3.96 2.24; C14 -1.34 2.51 2.86; H15 -2.00 3.30 3.24; H16 -1.45 1.64 3.54; H17 -1.70 2.23 1.86; C18 0.60 3.34 4.24; H19 -0.07 4.05 4.73; H20 0.64 2.42 4.86; H21 1.61 3.77 4.22; C22 0.99 0.63 2.36; H23 0.32 0.30 3.17; C24 2.18 -0.17 2.13; H25 2.18 -1.18 2.55; C26 -3.30 -1.01 1.87; H27 -3.67 -0.17 2.47; C28 -3.97 -2.29 1.96; H29 -5.03 -2.32 2.26; C30 -3.18 -3.51 2.11; H31 -3.76 -4.39 2.42; C32 -1.87 -3.34 2.84; H33 -2.11 -3.14 3.91; H34 -1.29 -4.27 2.82; C35 -1.03 -2.18 2.29; H36 -0.47 -1.73 3.13; H37 -0.26 -2.59 1.61; C38 -1.84 -1.08 1.57; H39 -1.46 -0.05 1.87; Ru(s) -0.75 1.14 -1.58; Ru(s) 0.60 -1.32 -1.57; Ru(s) -1.99 -1.16 -0.63; Ru(s) 1.21 2.19 -0.17; Ru(s) 2.54 -0.23 -0.13; Ru(s) 3.75 1.98 -0.86; Ru(s) -4.50 -1.00 0.06; Ru(s) -3.28 -3.40 -0.01; H(l) -1.52 3.67 0.13; H(l) 5.42 2.88 -0.31; H(l) -0.95 5.63 1.03"}, "doubts": ["Some of these results are doubtful; see the notes after them."], "notes_on_the_results": {"doubts": ["Ru(cymene)(chd)* has a ring that lies on the surface, and holds its Ru by only one carbon, so it's well on the way to splitting.", "In rev-vdW-DF2 1 of 7 starts of Ru(cymene)(chd)* didn't stay as they were. The lowest of those became Ru(chd)* + cymene*, 0.11 eV above the given state, which may be short-lived.", "On PET-MAD 19 of 56 starts of Ru(cymene)(chd)* broke up, so it may split where it reaches the slab, as most of those starts put it in a ready hole in the layer. Its state is only the lowest that stayed whole.", "Ru(cymene)(chd)* on the clean face has a ring that lies on the slab, and holds its Ru by only one carbon, so it's well on the way to splitting."]}, "run_times": ["a search for a fragment's layers with the learned potential PET-MAD (140 atoms): 1,670 s on 16 vCPUs (AMD EPYC).", "anneals by molecular dynamics, and relaxations with a learned potential, and not DFT (120 atoms): 63 s on one shared H100.", "relaxations with a learned potential, and not DFT, 2 runs (120 to 159 atoms): 1 to 3 s each on one shared H100.", "rev-vdW-DF2 relaxation of a slab in our DFT code, 11 runs (120 to 159 atoms): 158 to 2,351 s each on 16 vCPUs (AMD EPYC, Intel Xeon).", "rev-vdW-DF2 single point on a slab in our DFT code, with a search for lower electronic states, 5 runs (120 to 159 atoms): 84 to 840 s each on 16 vCPUs (AMD EPYC, Intel Xeon).", "a search for a fragment's poses with the learned potential PET-MAD (139 atoms): 2,611 s on 16 vCPUs (AMD EPYC).", "a search for a fragment's poses among spectators with the learned potential PET-MAD (159 atoms): 1,875 s on 16 vCPUs (AMD EPYC).", "a search for spectators' places around a held fragment with the learned potential PET-MAD (159 atoms): 220 s on 16 vCPUs (Intel Xeon).", "r²SCAN+rVV10 single point on a slab in our DFT code, with a search for lower electronic states, 3 runs (120 to 159 atoms): 261 to 470 s each on 16 vCPUs (AMD EPYC).", "optB88-vdW single point on a slab in our DFT code, with a search for lower electronic states, 3 runs (120 to 159 atoms): 77 to 127 s each on 16 vCPUs (AMD EPYC, Intel Xeon).", "RPBE single point on a slab in our DFT code, with a search for lower electronic states, 3 runs (120 to 159 atoms): 51 to 483 s each on 16 vCPUs (AMD EPYC, Intel Xeon).", "rev-vdW-DF2 force constants of an adsorbate by finite differences in our DFT code, 7 runs (159 atoms): 1,268 to 3,127 s each on 16 vCPUs (AMD EPYC, Intel Xeon).", "rev-vdW-DF2 relaxation with a molecule's height held in our DFT code, with the learned potential PET-MAD choosing the steps (159 atoms): 1,250 s on 16 vCPUs (Intel Xeon)."]}